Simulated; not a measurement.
{"formula": "Li2CrTiSe4", "space_group": "P2/m", "property": "magnetocrystalline anisotropy and orbital moments", "method": {"name": "r²SCAN with spin–orbit coupling, in the projected form, by second variation, summed by tetrahedra", "program": "dft", "known_error": "On 20 ferromagnetic metals in our tests, given their measured structures and orders, it had the measured easy direction for 16 and the anisotropy constant within a factor of two for 10, but another order can reverse its sign. r²SCAN has no unique form for spins that can tilt. On 60 random magnets with small cells, in the DFT code but with smearing, older PAW data and coarser k-meshes, the spin–orbit part in its multicollinear form, which we trust less, differed from the projected form's by a median of 21%, and had the other sign for 6. In the projected form, second variation came within 10% of self-consistent runs for 56 of the 58 of those that had both."}, "notes": ["The anisotropy field is 2K/M, the magnetic hardness is √(K/μ₀M²), and the bound on the energy product is for a coercivity as large as that field.", "The anisotropy is for 0 K, and includes the dipolar energy. We haven't tested the orbital moments against measurements.", "An element's sites are numbered as they come in the structure.", "The remaining notes are on the crystal's structure and ground state.", "Without a U, r²SCAN can turn an insulating sulfide or selenide with moments into a metal, as r²SCAN did GaV₄S₈ in our tests, though most such metals had no gap in HSE06 either.", "r²SCAN can give a metal moments that are too large, or that the real one lacks, and can choose the wrong order."], "caution": "The crystal's structure or ground state is in some doubt; see the notes after the results.", "structure": {"cell": {"a": 6.481, "b": 3.706, "c": 6.665, "beta": 108.8}, "sites": [["Li", "1a", 0, 0, 0], ["Li", "1e", 0.5, 0.5, 0], ["Cr", "1f", 0, 0.5, 0.5], ["Ti", "1g", 0.5, 0, 0.5], ["Se", "2m", 0.2385, 0, 0.7283], ["Se", "2n", 0.2509, 0.5, 0.2684]], "relaxed_in": "r²SCAN", "starting_structure": "a calculated one from the Alexandria database"}, "values": {"anisotropy_constant_MJ_per_m3": 0.19, "anisotropy_energy_meV_per_magnetic_atom": 0.089, "easy_axis": "[203]", "hard_axis": "[1 0 −0.41]", "direction_is_clear_of_the_k_point_error": true, "anisotropy_field_T": 1.5, "magnetic_hardness_parameter": 1.58, "bound_on_the_energy_product_kJ_per_m3": 19, "spin_magnetisation_T": 0.31, "orbital_moments_μB": {"spins along [203]": {"Cr": 0.003, "Ti": -0.024, "Se1": 0.004, "Se2": 0.005}, "spins along b": {"Cr": 0.002, "Ti": -0.012, "Se1": 0.003, "Se2": 0.004}}}, "ground_state": {"method": "r²SCAN", "program": "dft", "energy_above_hull_meV_per_atom": 33, "magnetic_order": "ferromagnetic", "kind_of_order_is_decided_in_this_method": false}, "notes_on_the_results": {"notes": ["Spin–orbit coupling is added to the collinear state by second variation. In r²SCAN the spin moments within atomic spheres are Cr 3.03, Ti 0.82, Se1 −0.07, Se2 −0.06 μB. The magnetic atoms are taken to be those of Cr and Ti.", "The easiest direction is [203]. Spins along b cost 0.089 meV per magnetic atom more, and along [1 0 −0.41], the hardest, 0.095. The barrier between the first two is K = 0.188 MJ/m³, to within about 0.007 from the k-points and how they are summed.", "In meV per magnetic atom, the energy along b less that along [203] is made of +0.101 from spin–orbit coupling in second variation with smearing, +0.007 from removing the smearing and −0.019 from the dipolar fields between the atoms (without a sample's shape). Half the change in each element's spin–orbit energy is Li +0.000, Cr +0.009, Ti +0.021, Se +0.069. That splits what two elements cause together equally between them, and would add up to the first part if second order were exact.", "Orbital moments are means over a site's atoms, projected on orthogonalised (Löwdin) atomic orbitals, in second variation, and positive where parallel to the atom's spin.", "The dipolar part is summed over the spin density of the run without spin–orbit coupling. It leaves out each atom's field on itself, taking an atom to be all the points that lie nearest to it.", "In its projected form, r²SCAN sees the spin density only along the direction that is being tested, so a tilt of the spins away from that direction has no exchange field.", "The finest k-mesh has 2,000 points. The directions' energies are summed on it by tetrahedra, which have no smearing but converge more slowly with the k-mesh. The density, the spin and orbital moments and the elements' shares have a Gaussian smearing of 0.1 eV. The PAW data and the cutoff, of 528 eV, are the defaults of the DFT code.", "The remaining notes are on the crystal's structure and ground state.", "The magnetic order is undecided, since the lowest states are too close to rank with confidence.", "The gap depends on the order: in r²SCAN and on the same k-points, another state, with opposed spins and no net moment, has a gap of 0.27 eV."]}, "run_times": {"this_property": ["r²SCAN single point (8 atoms, 250 k-points, spin-polarised): 64 s on 4 vCPUs (Intel Xeon).", "NumPy and SciPy, dipolar sum over the spin density: 8 s on 4 vCPUs (Intel Xeon).", "r²SCAN single point with force-theorem magnetic anisotropy, continued from the converged state (8 atoms, 250 k-points, 2,000-point k-mesh for the non-self-consistent bands, spin-polarised): 6.2 min on 4 vCPUs (Intel Xeon).", "Together these used 30 vCPU-minutes."]}}